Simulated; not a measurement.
{"formula": "Rb6CaCl8", "space_group": "R-3", "property": "refractive index and optical absorption", "method": {"name": "r²SCAN+rVV10 by independent particles, moved to HSE06's gap, without excitons, local fields, phonons or spin–orbit coupling", "program": "dft", "known_error": "In our tests on 54 crystals with direct gaps over 1.2 eV, it missed the refractive index measured below the gap by 3% on average, while Abbe numbers were about a quarter too high, and absorption near the edge was often only half the measured."}, "notes": ["The onsets rest on HSE06's gap, which is too narrow in such halides, and leave out excitons, which lower a real edge and so take back part of that error. In our tests on five, that gap lay from 1.5 eV under the measured edge of absorption to 0.3 above it.", "The remaining notes are on the crystal's structure and ground state.", "The gap of a halide in r²SCAN+rVV10 is typically 25 to 35% too narrow, by our tests."], "structure": {"cell": {"a": 9.436, "c": 18.883}, "sites": [["Rb", "18f", 0.0177, 0.4086, 0.9183], ["Ca", "3a", 0, 0, 0], ["Cl", "6c", 0, 0, 0.3439], ["Cl", "18f", 0.0084, 0.2441, 0.0821]], "relaxed_in": "r²SCAN+rVV10", "starting_structure": "a calculated one from the Alexandria database"}, "values": {"refractive_index_at_long_wavelengths": 1.58, "electronic_permittivity": 2.51, "refractive_index_at_589_nm": 1.6, "birefringence_at_long_wavelengths": 0.003, "birefringence_at_589_nm": 0.003, "abbe_number": 50, "onset_of_direct_absorption_at_1_per_μm_eV": 6.26, "onset_above_band_gap_eV": 0.04, "onset_of_direct_absorption_at_10_per_μm_eV": 6.98, "direct_absorption_at_589_nm_per_μm": 0, "efficiency_of_an_ideal_solar_cell_0.5_μm_thick_by_direct_absorption_percent": 0.0}, "ground_state": {"method": "r²SCAN+rVV10", "program": "dft", "energy_above_hull_meV_per_atom": 26, "magnetic_order": "none"}, "notes_on_the_results": {"notes": ["Every transition is moved up by 0.82 eV, which makes the least direct gap 6.23 eV, as in HSE06. That is also its band gap, to within 0.02 eV.", "The transition across r²SCAN+rVV10's least direct gap, at Γ, is allowed: its Kane energy 2|p|²/m is 2.89 eV, as a mean over polarisations (4.3 across c and 0.00 along c). That is summed over the 2 transitions within about 0.03 eV of the lowest.", "Some polarisation reaches 1 per μm at 6.24 eV, and at 6.48 eV all of them do, a spread of 0.24 eV. By axis, it is first reached at 6.24 eV across c and 6.48 eV along c.", "Up to 13 eV, the mean ε₂, smoothed by 0.1 eV, has peaks of 0.70 at 7.1 eV, 2.8 at 8.5 eV and 3.9 at 9.8 eV."]}, "run_times": {"this_property": ["HSE06 single point with band energies (15 atoms, 16 k-points, bands at 2 k-points): 20 s on 16 vCPUs (Intel Xeon).", "r²SCAN+rVV10 single point with independent-particle optics (15 atoms, 50 k-points, 149 bands, k·p interpolation between the k-points): 67 s on 4 vCPUs (Intel Xeon).", "r²SCAN+rVV10 single point with independent-particle optics (15 atoms, 50 k-points, 1 k-point for the optics, 51 empty bands): 47 s on 4 vCPUs (Intel Xeon).", "Together these used 13 vCPU-minutes."]}}